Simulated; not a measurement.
{"formula": "Ti4CoZn", "space_group": "P4/mmm", "property": "electric field gradients and quadrupole couplings", "method": {"name": "r²SCAN", "program": "dft", "known_error": "In our tests on 74 crystals, none a known magnet or with a U, 83 quadrupole couplings lay typically 10% from the measured ones, but small ones can be far off, and in four salts with nearly degenerate d orbitals Fe's Mössbauer splittings were mostly 1.6 to 3 times too large."}, "notes": ["The gradients are for atoms at rest. Vzz is the tensor's principal value of largest size. A coupling is the size of eQVzz/h, for the isotope's tabulated quadrupole moment Q (Stone, IAEA, INDC(NDS)-0833, 2021). A site's number counts its element's sites in the structure's order.", "The gradients are those of the magnetic state, whose order, uneven filling of the orbitals or slight distortion can give a site a gradient or an asymmetry that the structure's symmetry forbids. Where it makes a site's atoms differ, the largest is given. An NQR line leaves out the hyperfine field of that order, which would split it.", "The remaining notes are on the crystal's structure and ground state.", "r²SCAN can give a metal moments that are too large, or that the real one lacks, and can choose the wrong order."], "caution": "Some of these results are doubtful; see the notes after them.", "structure": {"cell": {"a": 2.988, "c": 10.241}, "sites": [["Ti", "2g", 0, 0, 0.3272], ["Ti", "2h", 0.5, 0.5, 0.1467], ["Co", "1a", 0, 0, 0], ["Zn", "1d", 0.5, 0.5, 0.5]], "relaxed_in": "r²SCAN", "starting_structure": "a calculated one from the Open Quantum Materials Database"}, "values": {"sites": {"Ti1": {"Vzz_1e21_V_per_m2": 1.21, "asymmetry": 0.0, "isotope": "49Ti", "quadrupole_coupling_size_MHz": 7.21, "highest_NQR_line_MHz": 1.54}, "Ti2": {"Vzz_1e21_V_per_m2": 0.66, "asymmetry": 0.0, "isotope": "49Ti", "quadrupole_coupling_size_MHz": 3.95, "highest_NQR_line_MHz": 0.847}, "Co": {"Vzz_1e21_V_per_m2": -1.46, "asymmetry": 0.0, "Vzz_axis": "along c", "isotope": "59Co", "quadrupole_coupling_size_MHz": 14.8, "highest_NQR_line_MHz": 3.17}, "Zn": {"Vzz_1e21_V_per_m2": -1.9, "asymmetry": 0.0, "isotope": "67Zn", "quadrupole_coupling_size_MHz": 5.62, "highest_NQR_line_MHz": 1.68}}}, "ground_state": {"method": "r²SCAN", "program": "dft", "energy_above_hull_meV_per_atom": 0, "magnetic_order": "antiferromagnetic", "kind_of_order_is_decided_in_this_method": false}, "notes_on_the_results": {"notes": ["By Löwdin's projections, Co's d orbitals hold 7.85 electrons, and dxy + dx²−y² − (dxz + dyz)/2 − dz² is +0.02, with z along the axis of Vzz. These counts move charge from anions to cations, so they compare only between sites with like neighbours, and to about 0.03 electron. A positive imbalance makes Vzz more positive, but uneven p orbitals, which aren't counted, often outweigh it.", "At Ti1, Ti2 and Zn, a coarser mesh of k-points may change the gradient by up to a quarter, or by 0.04 × 10²¹ V/m² where it is small.", "The remaining notes are on the crystal's structure and ground state.", "The magnetic order is undecided, since the lowest states are too close to rank with confidence."]}, "run_times": {"this_property": ["r²SCAN single point with electric field gradients, 2 runs (12 atoms, spin-polarised): 26 s (576 k-points) and 42 s (1,024 k-points) on 16 vCPUs (AMD EPYC).", "r²SCAN single point (12 atoms, 576 k-points, spin-polarised): 34 s on 16 vCPUs (AMD EPYC).", "Together these used 27 vCPU-minutes."]}}